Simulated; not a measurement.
{"formula": "PdAu2Sn2Sb2", "space_group": "C2/m", "property": "band gap", "method": {"name": "HSE06, without phonons or spin–orbit coupling, but for the values that name the coupling", "program": "dft", "known_error": "In our tests HSE06 closed several narrow gaps, of up to 0.3 eV, and an optical one of 0.75 eV. A zero can also be false where the real crystal has a lower symmetry."}, "values": {"band_gap_eV": 0.0, "band_gap_with_spin_orbit_eV": 0.0}, "structure": {"cell": {"a": 12.838, "b": 4.293, "c": 7.039, "beta": 122.92}, "sites": [["Pd", "2a", 0, 0, 0], ["Au", "4i", 0.2676, 0, 0.281], ["Sn", "4i", 0.3711, 0, 0.0234], ["Sb", "4i", 0.1036, 0, 0.4541]], "relaxed_in": "r²SCAN", "starting_structure": "a calculated one from the Alexandria database"}, "ground_state": {"method": "r²SCAN", "program": "dft", "energy_above_hull_meV_per_atom": 15, "band_gap_eV": 0.0, "band_gap_with_spin_orbit_eV": 0.0, "magnetic_order": "none"}, "notes_on_the_results": {"notes": ["When HSE06 is made self-consistent with spin–orbit coupling, there is still no gap."]}, "run_times": {"this_property": ["HSE06 single point with band energies (7 atoms, 108 k-points, bands at 8 k-points): 27 s on 16 vCPUs (AMD EPYC).", "r²SCAN+SOC single point with band energies (7 atoms, 189 k-points, with a search for the band edges over many further k-points): 21 s on 16 vCPUs (AMD EPYC).", "HSE06+SOC single point with band energies (7 atoms, 108 k-points, bands at 4 k-points): 2.1 min on 32 vCPUs (AMD EPYC).", "Together these used 80 vCPU-minutes."]}}